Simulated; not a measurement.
{"formula": "Cd4TeSe3", "space_group": "P-43m", "property": "barrier to an ion's migration", "of": {"ion": "Se", "charge": -2, "mechanism": "vacancy", "path": "the easiest"}, "method": {"name": "r²SCAN+rVV10 in a supercell, on paths from nudged elastic bands in the learned potential PET-MAD", "program": "The DFT code, with UPET 0.3.1 and ASE 3.30 for the paths", "known_error": "For doubly charged ions in crystals without moments we have compared only four barriers with measurements, which plain r²SCAN missed by 0.1 to 0.3 eV, three of them too low."}, "notes": ["Within one search, any second potential only recalculates the energies, with no atom moved, and its figures aren't given here.", "The values leave out spin–orbit coupling.", "The remaining notes are on the crystal's structure and ground state.", "Without spin–orbit coupling, a narrow gap in r²SCAN+rVV10 of a compound of Sb, Te, Hg or Tl can be too wide as well as too narrow.", "With spin–orbit coupling a gap in r²SCAN+rVV10 is usually too narrow, so it needn't be nearer the real one than the gap without."], "caution": "Some of these results are doubtful; see the notes after them.", "structure": {"cell": {"a": 6.206}, "sites": [["Cd", "4e", 0.2589, 0.2589, 0.2589], ["Te", "1a", 0, 0, 0], ["Se", "3c", 0, 0.5, 0.5]], "relaxed_in": "r²SCAN+rVV10", "starting_structure": "an ordered model of a disordered alloy, made by putting other elements into a structure from the Materials Project or the Crystallography Open Database and relaxing it with the learned potential PET-OMat"}, "values": {"barrier_eV": null}, "ground_state": {"method": "r²SCAN+rVV10", "program": "dft", "energy_above_hull_meV_per_atom": 11, "magnetic_order": "none"}, "notes_on_the_results": {"notes": ["No barrier is given, since with the charge of Se as a simple ion, the vacancy's supercell has no gap left, so either that isn't its charge or the supercell is too small.", "The search ran in the learned potential PET-MAD, in a supercell of 64 atoms that repeats every 12.4 Å, with the crystal's lattice held. The vacancy is made by removing Se²⁻, against a uniform background charge.", "Energies are counted from the vacancy's lowest form, and the potential's values, in the same supercell, are in brackets. Those come from structures that the potential relaxed and DFT didn't. The hop calculated in r²SCAN+rVV10 is one of 4.39 Å along ⟨110⟩, with its saddle at −0.96 eV (1.53).", "For the lowest vacancy and the saddle at −0.96 eV, DFT's energy is that of a structure which the potential relaxed and DFT didn't. The potential's own energies, on structures that it relaxed and DFT didn't, give 1.53 eV in this supercell. DFT has no energy for the saddle that limits the path, and each figure that it has fails a check, so it may be far off, and doesn't count as a value.", "The potential's own figures are also in doubt, since the top of a hop that may decide the barrier changes from 1.53 to 1.09 eV between supercells of 64 and 256 atoms."]}, "run_times": {"this_property": ["The learned potential PET-MAD, relaxations and nudged elastic bands for a vacancy's hops (63 atoms, at least 2 paths, minima and saddles relaxed again with 255 atoms): 3.2 min on 16 vCPUs (AMD EPYC).", "The learned potential PET-MAD, finite-difference Hessian to precondition DFT's steps, 2 runs (63 atoms): 49 s each on 4 vCPUs (AMD EPYC).", "r²SCAN+rVV10 single point, 2 runs (63 atoms, 4 k-points, charged cell): 26 to 28 s each on 16 vCPUs (AMD EPYC).", "Together these used 72 vCPU-minutes."]}}